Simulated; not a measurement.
{"fragment": "CH3N(CH3)CH2C(CH3)O", "formula": "C5H11NO", "covered_by": "O*, 6 in the cell, or 6.4 a nm²", "face": "NiAl(110)", "about": "Part of a network of reactions for the thermal atomic layer deposition of NiAl on itself. The slab was cut from the crystal at rev-vdW-DF2's lattice (a = 2.881 Å), and is 6.2 Å thick, with its lowest 50% of atoms held and Al and Ni outermost. In rev-vdW-DF2 it had the lowest surface energy of 8 endings of 5 low-index faces that aren't polar, each in its smallest cell, at chemical potentials midway between those of the film's equilibria with its two neighbouring solids. In rev-vdW-DF2's tests of this slab with Cl, CO and an adatom, a finer k-mesh than the energies' moved an energy of adsorption by up to 0.02 eV (1.2%), a wider cell (where the site was the same) by 0.01 eV (1.1%), and more held layers by 0.04 eV (2.9%), where the percentages are of those energies' mean size.", "method": "Plane-wave PAW DFT in our DFT code. rev-vdW-DF2 made the structures and vibrations, from starts that learned potentials proposed, and r²SCAN+rVV10, optB88-vdW and RPBE are single points on those structures. optB88-vdW is close kin to rev-vdW-DF2, so their agreement shows little. RPBE has no dispersion, so it binds large fragments too weakly, to the slab and to each other. A star marks what is adsorbed. Energies are electronic, with no zero-point energy unless they say so. PET-MAD ran with D3 dispersion. The slab is Al32Ni32, with its lowest 32 atoms held, in a cell of 0.94 nm² by 22.5 Å, with a dipole correction. Its k-mesh is 2×2 shifted for structures and 3×3 for energies, which are extrapolated from a Gaussian smearing of 0.2 eV. Each energy had a search for lower electronic states. rev-vdW-DF2's also tested for a magnet, and the other methods have spin only where it found one. In a bond or a structure the slab's atoms are marked (s) and the layer's (l), and z is from the slab's highest atom under the layer alone. Atoms count as bonded within 1.22 times the sum of their covalent radii plus 0.1 Å, and hollows of different stacking aren't told apart. Wavenumbers are with the slab held still, so by the reduced mass the stretch of a bond to one of its atoms is too low, by up to about half where that atom is much the lighter. The layer is held still too, so the stretch of a heavy atom's bond to one of its light atoms can be several times too low. The layer's copies are spectators, and whatever the equation names is added to them. Every structure has that same count, which stay whole on the slab but are arranged anew, and its energy is taken against the layer alone, as its own search arranged it, which needn't be the lowest way. What is added can squeeze the spectators into the rest of a small cell, which can cost more than on a wide face at this coverage. Only a metal atom that is added, bare or in a complex, may bond to spectators, and not if one of its ligands is their like. Any other bond to one counts as another species, and so as another step. Whether such a layer would form, or last at a process's temperature, isn't tested here.", "the_layer_alone_in_rev-vdW-DF2": {"copies_by_their_bonds": {"O to 2 Al and 1 Ni": 6}}, "known_errors": ["Against 9 binding energies of H, O and small molecules on Ru, Rh and Ir, derived from measurements, the mean absolute error was 0.33 eV (29% of the mean size) in rev-vdW-DF2, 0.49 (43%) in r²SCAN+rVV10, 0.33 (29%) in optB88-vdW and 0.29 (25%) in RPBE. In rev-vdW-DF2, all of them were too strong. RPBE's error is mostly that of NH₃ and two alkanes, which it binds too weakly or not at all. In rev-vdW-DF2, 7 differences between them of over 0.2 eV (0.61 on average) were 25% off, and 100% had the right sign. So rev-vdW-DF2 missed our pass mark (0.2 eV and 25%, with differences under 50% off and 85% right in sign). Trends between faces are barely tested. No measured case had a halogen, a precursor or a large ligand, or was on Mo or a compound.", "That check is of clean faces. Among spectators only two values were checked, water's binding among O on Ru and CO's barrier to burning among O on Rh (with 0.44 of a layer, against the measured 0.5), and the mean absolute error was 0.18 eV (20% of the mean size) in rev-vdW-DF2, 0.33 (37%) in r²SCAN+rVV10, 0.18 (21%) in optB88-vdW and 0.27 (30%) in RPBE. These are too few for a pass.", "A lower arrangement may exist. A fragment that is no step's reactant has seldom had such a start.", "Of 161 random states and tops on covered faces, a search twice as long from another seed found one lower by over 0.1 eV for 29 (18%), by 1.12 eV at most, and only a higher one for 25. It found one for 1 of the 2 that had none.", "In 14 random cases with no spin in the narrower cells, VASP's r²SCAN+rVV10 gave the saddles' heights over their two ends within 0.008 eV of this program's on average (1.0% of their mean size), and 0.04 eV at worst."], "search": "The learned potential PET-MAD relaxed 72 starts, and then 48 changes to the lowest. Another learned potential relaxed the lowest again. DFT relaxed 2 of the proposed structures.", "reaction": "CH3N(CH3)CH2C(CH3)O(g) → CH3N(CH3)CH2C(CH3)O*", "its_energy_eV": {"covered": {"rev-vdW-DF2": -2.03, "r²SCAN+rVV10": -2.19, "optB88-vdW": -2.27, "RPBE": -0.11, "range": "2.16 eV, 131% of their mean size (0.24 eV without RPBE)", "signs": "agree"}, "clean": {"rev-vdW-DF2": -1.59, "r²SCAN+rVV10": -1.77, "optB88-vdW": -1.7, "RPBE": 0.18}}, "rise_from_the_clean_face_eV": {"rev-vdW-DF2": -0.44, "r²SCAN+rVV10": -0.42, "optB88-vdW": -0.57, "RPBE": -0.29, "range": "0.28 eV, 65% of their mean size (0.15 eV without RPBE)", "signs": "agree"}, "in_rev-vdW-DF2": {"bonded": "C to 1 Ni; O to 2 Al; N to 1 Al", "bonded_on_the_clean_face": "C to 1 Ni; O to 2 Al; N to 1 Al", "bonds_to_the_slab_Å": {"C5–Ni(s)": [2.0], "O6–Al(s)": [1.9, 1.95], "N10–Al(s)": [2.12]}, "own_bonds_Å": {"C1–C5": 1.52, "C5–O6": 1.5, "C5–C7": 1.54, "C7–N10": 1.5, "N10–C11": 1.49, "N10–C15": 1.49}, "bader_charge_e": -1.17, "bader_charges_e": {"C1": 0.02, "C5": 0.18, "O6": -1.35, "C7": 0.26, "N10": -1.11, "C11": 0.28, "C15": 0.28}, "work_function_eV": {"the_layer_alone": 5.46, "with_it": 4.0}, "wavenumbers_cm-1": "85 120 157 184 206 218 236 251 283 290 307 345 388 410 474 482 536 558 699 820 889 914 960 990 1017 1062 1073 1119 1148 1165 1208 1275 1351 1362 1385 1410 1421 1423 1426 1433 1445 1448 1458 2861 2904 2917 2921 2997 3009 3019 3022 3029 3050 3059", "to_the_nearest_spectators_Å": ["H8–O(l) 2.06", "H3–O(l) 2.35", "H13–O(l) 2.53"], "structure_Å": "C1 0.00 0.00 2.40; H2 0.38 -0.49 3.31; H3 0.84 0.52 1.92; H4 -0.72 0.77 2.71; C5 -0.66 -1.04 1.51; O6 0.41 -2.04 1.16; C7 -1.78 -1.74 2.30; H8 -1.80 -2.81 2.06; H9 -1.60 -1.64 3.39; N10 -3.16 -1.22 2.03; C11 -3.38 0.12 2.63; H12 -2.72 0.87 2.17; H13 -4.41 0.44 2.45; H14 -3.18 0.09 3.71; C15 -4.15 -2.15 2.65; H16 -5.17 -1.81 2.40; H17 -4.02 -2.16 3.75; H18 -3.99 -3.16 2.26; Ni(s) -1.01 -0.82 -0.44; Al(s) 1.60 -1.15 -0.10; Al(s) -0.06 -3.42 -0.07; Al(s) -3.37 -1.11 -0.08; O(l) -1.41 -4.33 0.71; O(l) 1.66 2.43 0.83; O(l) -5.33 2.07 0.75"}, "doubts": ["Some of these results are doubtful; see the notes after them."], "notes_on_the_results": {"doubts": ["CH3N(CH3)CH2C(CH3)O*, with the layer, moves an atom of the slab by about 0.87 Å, so it doesn't simply lie on the face as that was cut."]}, "run_times": ["a search for a fragment's layers with the learned potential PET-MAD (80 atoms): 1,300 s on 16 vCPUs (AMD EPYC).", "anneals by molecular dynamics, and relaxations with a learned potential, and not DFT (70 atoms): 71 s on one shared H100.", "relaxations with a learned potential, and not DFT, 2 runs (70 to 88 atoms): 1 s each on one shared H100.", "rev-vdW-DF2 relaxation of a slab in our DFT code, 7 runs (70 to 88 atoms): 24 to 246 s each on 16 vCPUs (AMD EPYC, Intel Xeon).", "rev-vdW-DF2 single point on a slab in our DFT code, with a search for lower electronic states, 3 runs (70 to 88 atoms): 41 to 681 s each on 16 vCPUs (AMD EPYC, Intel Xeon).", "a search for a fragment's poses with the learned potential PET-MAD (82 atoms): 590 s on 16 vCPUs (AMD EPYC).", "a search for a fragment's poses among spectators with the learned potential PET-MAD (88 atoms): 637 s on 16 vCPUs (Intel Xeon).", "r²SCAN+rVV10 single point on a slab in our DFT code, with a search for lower electronic states, 2 runs (70 to 88 atoms): 69 to 119 s each on 16 vCPUs (AMD EPYC).", "optB88-vdW single point on a slab in our DFT code, with a search for lower electronic states, 2 runs (70 to 88 atoms): 34 to 57 s each on 16 vCPUs (AMD EPYC, Intel Xeon).", "RPBE single point on a slab in our DFT code, with a search for lower electronic states, 2 runs (70 to 88 atoms): 21 to 25 s each on 16 vCPUs (AMD EPYC).", "rev-vdW-DF2 force constants of an adsorbate by finite differences in our DFT code, 3 runs (88 atoms): 394 to 818 s each on 16 vCPUs (AMD EPYC, Intel Xeon)."]}